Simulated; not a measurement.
{"formula": "BaNi4O8", "space_group": "R-3m", "property": "shifts of the vibrations at Γ with pressure", "method": {"name": "harmonic modes at Γ, from force constants by displacements in r²SCAN+U, in cells with 2% less and more volume, with the shape and atoms relaxed, in the same magnetic order", "program": "The DFT code, with our own scripts for the modes and their slopes", "known_error": "We haven't tested a magnet's slopes against measurement, but in 14 insulators without moments, half of 62 measured slopes, all under 10 cm⁻¹ per GPa, were met within 0.4."}, "notes": ["A Grüneisen parameter is −d ln ν/d ln V, and a slope is that times the frequency over the bulk modulus, both at zero pressure and 0 K.", "In our tests, two codes' Grüneisen parameters differed by up to 0.15 for lines above 170 cm⁻¹, and mostly by up to 0.4 for those from 90 to 150, and none under 90 was compared. For a line near 90 cm⁻¹ that pressure softens fast, they were −5.9 and −4.4.", "Polar modes are taken at their transverse frequencies.", "The magnetic order lowers the symmetry, and so splits some lines. Their means are given.", "The remaining notes are on the crystal's structure and ground state.", "In our tests on oxides of divalent Mn or Ni, the gap in r²SCAN with a U was mostly too narrow, by up to 1.8 eV.", "r²SCAN+U can choose the wrong magnetic order, or give one to a crystal that really has none."], "values": {"highest_mode_slope_cm-1_per_GPa": 3.0, "highest_mode_gruneisen_parameter": 0.43, "least_gruneisen_parameter_of_modes_from_50_cm-1": -0.11, "modes": [{"frequency_cm-1": 65, "symmetry": "Eu", "allowed_in": "infrared", "gruneisen_parameter": 1.1, "slope_cm-1_per_GPa": 0.8, "kinetic_energy_and_motion": "Ba 72%, Ni 19%"}, {"frequency_cm-1": 152, "symmetry": "A2u", "allowed_in": "infrared", "gruneisen_parameter": 3.7, "slope_cm-1_per_GPa": 6.0, "kinetic_energy_and_motion": "Ba 71%, Ni 18%"}, {"frequency_cm-1": 190, "symmetry": "A2u", "allowed_in": "infrared", "gruneisen_parameter": 0.27, "slope_cm-1_per_GPa": 0.5, "kinetic_energy_and_motion": "Ni 92%"}, {"frequency_cm-1": 252, "symmetry": "Eu", "allowed_in": "infrared", "gruneisen_parameter": 0.54, "slope_cm-1_per_GPa": 1.4, "kinetic_energy_and_motion": "Ni 80%, O 20%"}, {"frequency_cm-1": 263, "symmetry": "A1u", "allowed_in": "neither Raman nor infrared", "gruneisen_parameter": -0.11, "slope_cm-1_per_GPa": -0.3, "kinetic_energy_and_motion": "Ni 66%, O 34%"}, {"frequency_cm-1": 272, "symmetry": "Eu", "allowed_in": "infrared", "gruneisen_parameter": 0.22, "slope_cm-1_per_GPa": 0.6, "kinetic_energy_and_motion": "Ni 75%, O 25%"}, {"frequency_cm-1": 393, "symmetry": "Eu", "allowed_in": "infrared", "gruneisen_parameter": 0.35, "slope_cm-1_per_GPa": 1.5, "kinetic_energy_and_motion": "Ni 83%, O 17%"}, {"frequency_cm-1": 410, "symmetry": "Eg", "allowed_in": "Raman", "gruneisen_parameter": 1.74, "slope_cm-1_per_GPa": 7.6, "kinetic_energy_and_motion": "O 100%"}, {"frequency_cm-1": 429, "symmetry": "A2u", "allowed_in": "infrared", "gruneisen_parameter": 0.77, "slope_cm-1_per_GPa": 3.5, "kinetic_energy_and_motion": "Ni 68%, O 31%"}, {"frequency_cm-1": 438, "symmetry": "A1g", "allowed_in": "Raman", "gruneisen_parameter": 0.61, "slope_cm-1_per_GPa": 2.9, "kinetic_energy_and_motion": "O 100%"}, {"frequency_cm-1": 453, "symmetry": "Eg", "allowed_in": "Raman", "gruneisen_parameter": 0.64, "slope_cm-1_per_GPa": 3.1, "kinetic_energy_and_motion": "O 100%"}, {"frequency_cm-1": 484, "symmetry": "A2g", "allowed_in": "neither Raman nor infrared", "gruneisen_parameter": 0.67, "slope_cm-1_per_GPa": 3.4, "kinetic_energy_and_motion": "O 100%; stretches Ni–O"}, {"frequency_cm-1": 500, "symmetry": "Eg", "allowed_in": "Raman", "gruneisen_parameter": 0.48, "slope_cm-1_per_GPa": 2.5, "kinetic_energy_and_motion": "O 100%; stretches Ni–O"}, {"frequency_cm-1": 517, "symmetry": "Eu", "allowed_in": "infrared", "gruneisen_parameter": 0.7, "slope_cm-1_per_GPa": 3.8, "kinetic_energy_and_motion": "O 81%, Ni 19%; stretches Ni–O"}, {"frequency_cm-1": 532, "symmetry": "A1u", "allowed_in": "neither Raman nor infrared", "gruneisen_parameter": 0.8, "slope_cm-1_per_GPa": 4.5, "kinetic_energy_and_motion": "O 66%, Ni 34%; stretches Ni–O"}, {"frequency_cm-1": 532, "symmetry": "Eu", "allowed_in": "infrared", "gruneisen_parameter": 0.78, "slope_cm-1_per_GPa": 4.4, "kinetic_energy_and_motion": "O 69%, Ni 31%; stretches Ni–O"}, {"frequency_cm-1": 539, "symmetry": "Eu", "allowed_in": "infrared", "gruneisen_parameter": 1.16, "slope_cm-1_per_GPa": 6.7, "kinetic_energy_and_motion": "O 90%; stretches Ni–O"}, {"frequency_cm-1": 547, "symmetry": "A2u", "allowed_in": "infrared", "gruneisen_parameter": 0.78, "slope_cm-1_per_GPa": 4.5, "kinetic_energy_and_motion": "O 73%, Ni 27%; stretches Ni–O"}, {"frequency_cm-1": 570, "symmetry": "Eg", "allowed_in": "Raman", "gruneisen_parameter": 0.54, "slope_cm-1_per_GPa": 3.3, "kinetic_energy_and_motion": "O 100%; stretches Ni–O"}, {"frequency_cm-1": 580, "symmetry": "A2u", "allowed_in": "infrared", "gruneisen_parameter": 0.42, "slope_cm-1_per_GPa": 2.6, "kinetic_energy_and_motion": "O 88%; stretches Ni–O"}, {"frequency_cm-1": 583, "symmetry": "A1g", "allowed_in": "Raman", "gruneisen_parameter": 1.0, "slope_cm-1_per_GPa": 6.2, "kinetic_energy_and_motion": "O 100%"}, {"frequency_cm-1": 590, "symmetry": "A1g", "allowed_in": "Raman", "gruneisen_parameter": 0.39, "slope_cm-1_per_GPa": 2.5, "kinetic_energy_and_motion": "O 100%"}, {"frequency_cm-1": 610, "symmetry": "Eu", "allowed_in": "infrared", "gruneisen_parameter": 0.51, "slope_cm-1_per_GPa": 3.3, "kinetic_energy_and_motion": "O 63%, Ni 37%; stretches Ni–O"}, {"frequency_cm-1": 650, "symmetry": "A2u", "allowed_in": "infrared", "gruneisen_parameter": 0.43, "slope_cm-1_per_GPa": 3.0, "kinetic_energy_and_motion": "O 63%, Ni 37%; stretches Ni–O"}], "bulk_modulus_GPa": 94, "percent_change_of_axes_for_1_percent_of_volume": {"a": 0.24, "c": 0.52}}, "structure": {"cell": {"a": 5.674, "c": 19.099}, "sites": [["Ba", "3a", 0, 0, 0], ["Ni", "3b", 0, 0, 0.5], ["Ni", "9d", 0.5, 0, 0.5], ["O", "6c", 0, 0, 0.2168], ["O", "18h", 0.1565, 0.8435, 0.1151]], "relaxed_in": "r²SCAN+U (U = 2.4 eV on Ni)", "starting_structure": "a calculated one from the Materials Project"}, "ground_state": {"method": "r²SCAN+U", "program": "dft", "energy_above_hull_meV_per_atom": 48, "magnetic_order": "antiferromagnetic"}, "notes_on_the_results": {"notes": ["A separate calculation of its harmonic spectrum, by frozen waves, found no imaginary mode at its own wavevectors."]}, "run_times": {"this_property": ["r²SCAN+U relaxation in a fixed cell, 7 runs (26 atoms, 120 k-points, spin-polarised): from 43 s (2 steps) to 97 s (4 steps) on 16 vCPUs (AMD EPYC), summing to 8.6 min.", "r²SCAN+U finite-difference Γ-point phonons with their ground state, 3 runs (26 atoms, 120 k-points, spin-polarised): 2.0 h each on 16 vCPUs (AMD EPYC), summing to 6.0 h.", "Together these used 98 vCPU-hours."]}}